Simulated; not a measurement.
{"formula": "LaInTeO6", "space_group": "P-31c", "property": "surface energy and band edges", "of": {"face": "(1 0 -1 0)", "termination": "In (out of InTeO2), with 2 O at 0.22 Å, TeO2 (out of InTeO2) at 1.51 Å and 2 O at 2.97 Å beneath it as cut"}, "method": {"name": "r²SCAN on a slab, with HSE06 for the band edges that are marked so", "program": "dft", "known_error": "In our tests on ten faces, ionisation energies were on average 0.4 eV off in HSE06 and 0.8 in r²SCAN, and up to 1.1 and 1.7 too low (MgO), and seven faces' affinities 0.3 and 0.4 eV off on average, and up to 0.9 and 1.2; the surface energy is untested."}, "notes": ["The band edges are the crystal's own, and leave out the face's states in the gap.", "The cut isn't flat, but goes round some atoms.", "The cut breaks 7.2 In–O (2.16 Å) and 7.2 La–O (2.46 Å) bonds per nm², for the two new faces together.", "The slab is bare and stoichiometric. A learned potential (PET-OMat) chose its cut and starting positions, from which r²SCAN relaxed it, with its middle held. A reconstruction may have been missed.", "The values leave out spin–orbit coupling.", "The remaining notes are on the crystal's structure and ground state.", "The gap in r²SCAN is typically 20 to 30% too narrow, by our tests."], "values": {"surface_energy_J_per_m2": 1.18, "ionisation_energy_eV": 6.46, "electron_affinity_eV": 2.78, "ionisation_energy_hse06_eV": 7.21, "electron_affinity_hse06_eV": 2.44, "gap_at_face_eV": 2.87, "filled_surface_states_above_valence_top_eV": 0.27, "empty_surface_states_below_conduction_bottom_eV": 0.54, "tensile_surface_stress_averaged_over_directions_N_per_m": 0.4, "outer_atoms_move_out_from_slab_middle_A": {"In": -0.27}}, "structure": {"cell": {"a": 5.41, "c": 10.24}, "sites": [["La", "2b", 0, 0, 0], ["In", "2c", "1/3", "2/3", 0.25], ["Te", "2d", "2/3", "1/3", 0.25], ["O", "12i", 0.0322, 0.381, 0.6424]], "relaxed_in": "r²SCAN", "starting_structure": "a calculated one from the Alexandria database", "slab": {"atoms": 90, "thickness_A": 23.4, "surface_cell": {"a": 5.41, "b": 10.24, "gamma": 90.0}}}, "ground_state": {"method": "r²SCAN", "program": "dft", "energy_above_hull_meV_per_atom": 11, "magnetic_order": "none"}, "run_times": {"this_property": ["The learned potential PET-OMat, first guess at the structure, which DFT may not use (18 atoms): 14 s on 4 vCPUs (AMD EPYC).", "The learned potential PET-OMat, screening and relaxations of candidate slabs, 3 runs (at most 128 atoms): from 2.0 min (1 face) to 14 min (14 faces) on 16 vCPUs (AMD EPYC), summing to 21 min.", "r²SCAN relaxation in a fixed cell, 6 runs (6 k-points, cell with vacuum): from 22 s (54 atoms, 6 steps) to 67 s (108 atoms, 7 steps) on 16 vCPUs (AMD EPYC), summing to 4.6 min.", "r²SCAN single point, 10 runs: from 10 s (36 atoms, 36 k-points) to 44 s (108 atoms, 12 k-points, cell with vacuum) on 16 vCPUs (AMD EPYC), summing to 4.0 min.", "r²SCAN single point, 2 runs (18 atoms): 17 s (56 k-points) and 17 s (48 k-points) on 4 vCPUs (AMD EPYC).", "r²SCAN single point with band energies, 3 runs (bands at 22 k-points, cell with vacuum): from 82 s (90 atoms, 8 k-points) to 2.3 min (108 atoms, 12 k-points) on 16 vCPUs (AMD EPYC), summing to 5.6 min.", "r²SCAN single point with band energies (18 atoms, 32 k-points, bands at 1 k-point): 7 s on 4 vCPUs (AMD EPYC).", "HSE06 single point with band energies (18 atoms, 32 k-points, bands at 1 k-point): 26 s on 16 vCPUs (AMD EPYC).", "HSE06 single point, 3 runs (cell with vacuum): from 80 s (54 atoms, 3 k-points) to 2.8 min (72 atoms, 6 k-points) on 16 vCPUs (AMD EPYC), summing to 5.5 min.", "Together these used 11 vCPU-hours.", "These runs were for 3 cuts of its faces together."]}}